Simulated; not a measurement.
{"material": "amorphous Si₅₃Al₄₇ oxynitride with 39% N", "nominal_atomic_percent": {"Al": 18.97, "N": 23.26, "O": 36.37, "Si": 21.4}, "how_its_cells_were_made": "The learned potential PET-MAD-S 1.6 cooled 6 melts of about 100 atoms (starting temperature 3800 to 4200 K) at 84 to 92 K/ps, with its pressure corrected to DFT's, to 45% of their starting temperature, and then to 300 K in a few ps. VASP, in r²SCAN+rVV10 without spin, then relaxed each glass's atoms and volume at 0 K. Springs kept the hot anions from pairing. So fast a quench leaves more disorder than a real glass has, and the composition may really crystallise or unmix.", "cell": "Number 6 of 6. One cell's values scatter about the glass's.", "atoms_in_the_cell": {"Al": 19, "N": 23, "O": 36, "Si": 21}, "structure": {"method": "A learned potential's quench, last relaxed in r²SCAN+rVV10 by our DFT code.", "cubic_cell_side_angstrom": 10.284, "positions_angstrom": {"Al": [[4.3, 5.91, 2.39], [1.03, 7.91, 8.47], [10.01, 0.89, 4.32], [8.11, 8.51, 9.19], [6.18, 5.92, 0.05], [6.35, 4.74, 7.21], [9.05, 0.65, 0.83], [9.17, 6.38, 0.36], [6.23, 0.52, 0.05], [4.77, 10.13, 5.63], [3.28, 0.14, 9.53], [3.01, 3.38, 1.44], [5.22, 3.17, 9.41], [9.74, 6.99, 3.57], [7.4, 5.29, 2.88], [1.61, 5.99, 0.45], [2.35, 1.77, 4.33], [7.84, 3.39, 9.36], [0.44, 3.33, 9.53]], "N": [[7.03, 6.32, 6.75], [8.58, 4.91, 4.48], [3.81, 0.07, 3.91], [5.58, 8.47, 5.55], [0.43, 10.19, 0.81], [2.52, 5.18, 1.79], [5.78, 1.02, 1.84], [3.7, 4.89, 3.92], [6.32, 4.59, 9.0], [1.68, 3.75, 8.15], [2.9, 5.52, 6.32], [2.35, 6.39, 9.05], [7.33, 8.94, 7.58], [9.22, 2.39, 0.2], [5.28, 3.9, 6.01], [3.1, 0.62, 1.09], [8.42, 0.84, 2.71], [9.62, 2.48, 5.23], [2.37, 8.31, 5.22], [4.37, 7.62, 3.16], [6.16, 0.89, 6.21], [9.73, 8.79, 3.01], [1.07, 6.24, 4.11]], "O": [[8.22, 4.69, 0.38], [7.84, 9.94, 0.0], [8.76, 6.28, 2.2], [2.93, 2.71, 5.88], [5.98, 5.53, 1.82], [4.25, 2.63, 8.12], [1.06, 1.29, 3.02], [8.9, 7.44, 5.07], [6.89, 8.8, 3.2], [7.51, 7.1, 10.1], [2.17, 1.23, 8.57], [6.63, 2.09, 9.6], [3.44, 2.37, 2.93], [7.45, 3.32, 2.22], [6.37, 2.37, 4.14], [8.69, 1.0, 7.29], [0.88, 6.55, 7.02], [4.97, 10.12, 9.45], [8.5, 10.09, 5.05], [3.39, 10.27, 6.68], [9.88, 3.74, 2.56], [4.39, 3.56, 0.53], [7.45, 3.23, 6.62], [1.25, 0.56, 5.3], [1.51, 2.64, 0.72], [0.58, 7.3, 1.09], [6.64, 6.4, 4.14], [4.87, 7.47, 7.99], [1.31, 3.71, 4.16], [0.93, 9.2, 7.34], [4.59, 6.83, 0.18], [9.3, 3.39, 8.15], [2.72, 8.73, 9.3], [9.72, 7.71, 9.24], [0.24, 5.05, 10.19], [2.08, 8.75, 2.49]], "Si": [[3.15, 8.7, 3.68], [5.81, 7.85, 4.01], [1.97, 5.35, 7.73], [0.63, 8.8, 1.8], [9.87, 3.83, 4.22], [3.78, 7.44, 9.2], [8.29, 9.53, 3.45], [1.82, 6.73, 5.58], [4.17, 0.91, 2.38], [8.95, 2.53, 6.79], [7.59, 0.0, 6.57], [6.96, 1.81, 2.76], [6.19, 2.51, 5.74], [1.5, 1.09, 1.4], [8.86, 3.52, 1.36], [2.08, 5.04, 3.46], [1.96, 9.66, 6.23], [6.18, 7.8, 7.0], [2.73, 2.47, 7.69], [7.9, 6.23, 5.33], [3.77, 4.3, 5.48]]}}, "density": {"method": "The volume that VASP's r²SCAN+rVV10 gave after the learned potential's quench.", "known_error": "It was 4% from the measured density (root mean square) in 45 oxide glasses and dense films.", "g_per_cm3": 3.05}, "thermal_conductivity": {"method": "Calculated by the harmonic theory of Allen and Feldman, in r²SCAN+rVV10 without spin, by our plane-wave PAW DFT code. That relaxed the cell's atoms again at its volume, to 0.003 eV/Å, and found its force constants by perturbation theory, at 500 eV and Γ. They were interpolated to 4×4×4 wavevectors, with the long-ranged forces of the Born charges. A mode's diffusivity sums its couplings to the others by the heat flux, and we gave that sum's delta function a Gaussian's standard deviation of 1.6 meV, which is four spacings of the lower half of the modes. The modes have Bose–Einstein statistics, and the structure is frozen at every temperature. Anharmonicity, the long free paths of sound waves, any electrons' heat and a film's interfaces are left out.", "known_error": "It usually reads low, and it failed its check on films. For about 55 bulk oxide glasses at room temperature, it gave a median 0.8 of the measured value, and 0.65 to 1.1 for eight in ten. About a quarter of those were measured as diffusivities, which we multiplied by our own heat capacities. For 19 oxide and nitride films the median was 0.8 too, but that range was 0.5 to 1.6, and it predicted the changes between one laboratory's films no better than assuming none. In–Zn and In–Ga–Zn oxides read 0.45 to 0.75, and no oxide of Hf or Zr could be checked. Other temperatures are nearly unchecked, and the cold values can be much lower still, as Si₃N₄'s was at 100 K.", "cautions": ["Some of these results are doubtful; see the notes after them."], "at_300_k_w_per_m_k": 1.38, "along_x_y_and_z_at_300_k_w_per_m_k": [1.37, 1.46, 1.32], "by_temperature_w_per_m_k": {"100 K": 0.537, "150 K": 0.847, "200 K": 1.08, "250 K": 1.26, "300 K": 1.38, "400 K": 1.55, "500 K": 1.65, "600 K": 1.72}, "notes_on_the_results": {"cautions": ["In this cell, halving or doubling the Gaussian changes the value at 100 K by 18%."]}}, "dielectric_response": {"method": "Perturbation theory in r²SCAN+rVV10 by our DFT code, on a shifted 2×2×2 mesh, with the ions' part from the harmonic modes at Γ. One soft mode can dominate that part in a cell.", "known_error": "These weren't themselves checked against measurements. In 356 oxide cells both constants were a median 2% above those of a method in VASP, whose static constant erred by about 25% against measured oxides. That one was 1.6 to 1.8 times too high for five of nine films with much La or Zr, and only 0.4 to 0.6 of the four highest measured constants, those of Nb₂O₅, SrTa₂O₆, LaLuO₃ and a bismuth borate.", "electronic_dielectric_constant": 3.24, "static_dielectric_constant": 25.8, "mean_born_charges_e": {"Al": 2.85, "N": -2.22, "O": -1.93, "Si": 3.17}}, "run_times": ["r²SCAN+rVV10 relaxation, perturbation theory with a field and Allen–Feldman sums in our DFT code (99 atoms): 365 s on 16 vCPUs (AMD EPYC)."]}